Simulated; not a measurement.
{"title": "Dissociative adsorption, on bare cubic TaN(100), distorted: SiH₄ dissociates at its bond to H", "sort": "dissociative adsorption", "process": "Steps of this sort occur in chemical vapour and atomic layer deposition. These molecules and this surface are one of many combinations that were calculated for comparison, and need not be a working process.", "equation": "SiH₄ → SiH₃* + H*", "notation": "A star marks what is bound to the surface.", "surface": "bare cubic TaN(100), distorted", "molecules": ["SiH₄, silane"], "series": [{"series": "on several surfaces: SiH₄ dissociates at its bond to H", "what_changes": "the surface", "here": "bare cubic TaN(100), distorted"}, {"series": "on bare cubic TaN(100), distorted: SiL₄ dissociates at its bond to L", "what_changes": "the ligand L", "here": "H"}], "method": {"slab": "The slab was cut from the bulk crystal, with 3 atomic layers. The lowest is held at the bulk's places. The best arrangements from annealing with the learned potential PET-MAD-S were at most 0.01 eV lower in DFT. The cell has r²SCAN+rVV10's own lattice constants. Real cubic TaN has vacancies. This perfect, thin slab distorts, which lifts one top N in four and lowers the energy by about 0.17 eV for each top Ta. That pattern is this cell's, not a measured one, and an adsorbate can change it. For this record DFT relaxed all but the 32 held atoms of the slab's 96 (Ta₄₈N₄₈), in a periodic cell of 12.41 by 12.41 Å at 90° (1.54 nm²) that is 20 Å high.", "dft": "Plane-wave PAW DFT in our DFT code, with a cutoff of 510 eV (around which the plane waves fade out), a 3×3 mesh of k-points centred on Γ, Gaussian smearing of 0.2 eV and a dipole correction. Each gas is one molecule in a box, at the same cutoff. Structures were converged on r²SCAN+rVV10's own forces, to 0.03 eV/Å unless a doubt says otherwise, by our optimiser, in which a learned potential only chooses the next point. Each energy is then a single point with a search for lower electronic states, magnetic ones included. The values in rev-vdW-DF2 and RPBE are such single points on r²SCAN+rVV10's structures, and not those methods' own minima or saddles. RPBE has no dispersion term, so can put a state that dispersion binds, as it does a large adsorbed molecule, far too high.", "search": "Paths were searched with the potential PET-MAD (PET-MAD-S 1.6, learned from r²SCAN without spin), with D3(BJ) added. From 18 choices of reacting atoms it relaxed 230 poses with the bonds half made, tried to climb from 34 of them to saddles, and drove the bonds from 20 other starts, and found 23 paths, repeats included. The choices were of these sorts: with the molecule's Si brought to an N atom bonded to five Ta, and its H to a Ta atom bonded to five N; over one Ta atom; with the molecule's Si brought to a Ta atom bonded to five N, and its H to a Ta atom bonded to five N; with only the ligand brought to a Ta atom bonded to five N. A second learned potential made 167 further searches for saddles and relaxed 200 poses of the adsorbed gas. The product that is given began as the second potential's proposal. 7 of the lowest paths were then tried in DFT. A path, or another reaction altogether, may exist.", "zero_point_terms": "They are harmonic, from the vibrations of 11 atoms at and around the reacting bonds, with all the others held. Each is for r²SCAN+rVV10's own states, and needn't suit a method whose value is between others. ", "warnings": "The optimiser's points go through the program's interface for dynamics, which can warn of a trajectory's energy whenever the search jumps to an unrelated structure. A real change of electronic state at a given structure shows against its single point, and is then listed as a doubt."}, "known_errors": ["This sort of step missed our check against measurements. Against 10 barriers from the gas to the dissociation of H₂, CH₄ and NH₃ on elemental metals, derived from experiments, r²SCAN+rVV10 was off by 0.34 eV on average (55% of their mean size), and too low in 9. Of 24 differences over 0.3 eV between those cases, r²SCAN+rVV10 had the right sign in 24, and was off by 0.26 eV (35%) on average. Most of the references are for a rigid face, where ours relaxes. That of H₂ on Ru is on the way in from the gas, where ours is a later saddle. No precursor was checked.", "In 97 random steps of this kind, searched with one potential, a second search with twice the tries found a path more than 0.1 eV lower, or one with no barrier, in 16, where barriers averaged 0.9 eV. Three slower ones hadn't ended, and neither search can find a mechanism that wasn't among its routes.", "On our structures, mostly of non-metals, VASP's single points repeated 133 of r²SCAN+rVV10's barriers to 0.008 eV on average (1% of their mean size), and 159 reaction energies to 0.012 eV (1%). A finer k-mesh moved such values by under 0.01 eV on average (under 1%), and by 0.17 eV at most.", "This face's energies depend on the slab's thickness. Molecules and reactions weren't tested so. ", "Energies are electronic ones, extrapolated to no smearing, with no zero-point, thermal or entropy terms and no spin–orbit coupling. They hold for this slab and coverage, and the slab's size wasn't varied for this case."], "doubts": ["Some of these results are doubtful; see the notes after them."], "reacting_bonds": {"where_the_product's_search_began": "with only the ligand brought to a Ta atom bonded to five N", "bonds_to_break": ["Si97–H99"], "pairs_that_the_search_drew_together": ["H99–Ta75"]}, "outcome": "No path for this step was found, so the barrier is unknown. One search ended thus: “The search hadn't ended after 151 DFT calculations.” The product is the lowest that a separate search with the potential found, relaxed by DFT.", "values": [{"quantity": "barrier", "definition": "No path was found.", "eV": null}, {"quantity": "adsorption energy"}, {"quantity": "reaction energy", "definition": "The energy of the surface after the step less that of the reactants apart. It's negative where the step releases energy.", "eV": {"r²SCAN+rVV10": -2.01, "rev-vdW-DF2": -1.69, "RPBE": -1.1}, "agreement": "The slab's 2 methods with dispersion agree on the sign, and span 0.32 eV, or 16% of r²SCAN+rVV10's value. RPBE, without dispersion, has the same sign as r²SCAN+rVV10.", "zero_point_term_to_add_eV": {"r²SCAN+rVV10": 0.05}}], "notes": ["rev-vdW-DF2's values are less sure, since the program warned of the adsorbed complex and the surface after the step (density in vacuum).", "In rev-vdW-DF2 the atoms' moments differ much from r²SCAN+rVV10's in the surface before the step, the adsorbed complex and the surface after the step.", "RPBE's values are less sure, since the program warned of the adsorbed complex and the surface after the step (density in vacuum).", "In RPBE the atoms' moments differ much from r²SCAN+rVV10's in the surface before the step, the adsorbed complex and the surface after the step."], "states": {"about": "All of these are r²SCAN+rVV10's, unless a key names another method. An atom's number is its place in the cell, and a bonded neighbour is any atom within about 1.3 times the sum of the covalent radii, which at a saddle can be a mere contact. Energies count from the surface before the step, with any arriving gas far away. Stiff vibrations are the harmonic ones above 1300 cm⁻¹, of the atoms around the reacting bonds alone. Atoms' moments are Hirshfeld's. Where a molecule has no bound empty level, its LUMO is a state of its box. A d band's centre is taken from 10 eV below the Fermi level to 5 eV above. The dipole is the whole cell's, and is positive where its positive end is on top.", "in_order": [{"state": "the surface before the step", "is": "a minimum", "bonded_neighbours_Å": {"Ta75": "N59 2.12, N90 2.15, N91 2.19, N86 2.20, N87 2.38"}, "bader_charges_e": {"Ta75": 1.82}, "moments_muB": {"cell": 0.12, "Ta75": -0.02}, "work_function_eV": 3.34, "d_band_centres_from_the_fermi_level_eV": {"Ta75": -0.02}, "dipole_e_Å": 0.33}, {"state": "the arriving gas", "is": "a molecule of SiH₄", "lengths_Å": {"Si97–H99": 1.48}, "stiff_vibrations_per_cm": [2237, 2242, 2242, 2244], "bonded_neighbours_Å": {"Si97": "H98 1.48, H100 1.48, H99 1.48, H101 1.48", "H99": "Si97 1.48"}, "bader_charges_e": {"Si97": 2.77, "H99": -0.69}, "homo_lumo_gap_eV": {"r²SCAN+rVV10": 8.81}}, {"state": "the adsorbed complex", "is": "a minimum off the path, the lowest that was found with the gas whole, which may lie at another site", "energy_eV": -1.26, "lengths_Å": {"Si97–H99": 1.72, "Si97–N88": 1.73, "H99–Ta76": 1.94}, "stiff_vibrations_per_cm": [1352, 1442, 1965, 2126], "bonded_neighbours_Å": {"Ta76": "H99 1.94, N91 2.16, N60 2.24, N87 2.26, N92 2.27, N88 2.32", "N88": "Si97 1.73, Ta41 2.24, Ta76 2.32, Ta69 2.34, Ta73 2.45, Ta72 2.50", "Si97": "H101 1.49, H100 1.52, H98 1.69, H99 1.72, N88 1.73", "H99": "Si97 1.72, Ta76 1.94"}, "bader_charges_e": {"Ta76": 1.83, "N88": -2.07, "Si97": 2.83, "H99": -0.64, "sum over the atoms from the gas": 0.16}, "moments_muB": {"cell": 0.5, "Ta76": 0.01, "N88": 0.0, "Si97": 0.0, "H99": 0.0}, "work_function_eV": 3.4, "dipole_e_Å": 0.32, "other_bonds_since_the_reactants": "Ta69–H98, Ta76–H99 and N88–Si97 formed"}, {"state": "the surface after the step", "is": "a minimum", "energy_eV": -2.01, "lengths_Å": {"Si97–H99": 3.64, "H99–Ta75": 1.78}, "stiff_vibrations_per_cm": [1305, 1613, 1791, 2133, 2174], "bonded_neighbours_Å": {"Ta75": "H99 1.78, N87 2.11, N86 2.20, N90 2.21, N91 2.28, N59 2.36", "Si97": "H101 1.49, H100 1.50, H98 1.62, Ta71 2.60, Ta72 2.91", "H99": "Ta75 1.78"}, "bader_charges_e": {"Ta75": 2.08, "Si97": 1.63, "H99": -0.46, "sum over the atoms from the gas": -0.88}, "moments_muB": {"cell": -1.13, "Ta75": 0.0, "Si97": 0.0, "H99": 0.0}, "work_function_eV": 3.76, "dipole_e_Å": -0.02, "other_bonds_since_the_reactants": "Ta71–Si97, Ta72–Si97 and Ta72–H98 formed, and Ta33–N96 and Ta35–N94 parted"}]}, "structures": {"about": "Positions in Å of the reacting groups and the atoms that hold them, with the vacuum along +z. The slab is periodic in its plane, so two bonded atoms may be printed a cell apart. The minima and saddles are r²SCAN+rVV10's.", "the surface before the step": "N59 10.85 11.03 8.14; Ta71 7.63 10.97 10.24; Ta72 7.63 13.84 10.24; Ta75 10.99 10.74 10.24; N86 9.32 9.31 10.35; N87 9.30 12.41 10.35; N90 12.44 9.31 10.92; N91 12.38 12.41 10.54", "the surface after the step": "N59 10.82 11.06 8.04; Ta71 7.81 11.00 10.40; Ta72 7.82 13.82 10.34; Ta75 10.85 10.81 10.39; N86 9.25 9.30 10.52; N87 9.51 12.43 10.56; N90 12.42 9.25 10.38; N91 12.46 12.41 10.35; Si97 7.66 12.15 12.72; H98 7.68 13.71 12.30; H99 10.94 10.68 12.16; H100 6.38 12.28 13.50; H101 8.77 12.26 13.71"}, "notes_on_the_results": {"doubts": ["By the surface after the step, Ta33–N96 and Ta35–N94 parted too. The equation doesn't show that, and the energies include it.", "The program warned of the electronic state or energy of the adsorbed complex (changed order, unconfirmed state).", "The program warned of the electronic state or energy of the surface after the step (changed order, density in vacuum, unconfirmed state)."]}, "run_times": ["search for the step's paths with the learned potential PET-MAD and D3(BJ) (101 atoms): 2,556 s on 16 vCPUs (Intel Xeon).", "first guesses at the step's saddles with the learned potential PET-MAD and D3(BJ) (101 atoms): 239 s on 16 vCPUs (Intel Xeon).", "searches for saddles and their ends with a learned potential, and not DFT, 3 runs (101 atoms): 36 to 253 s each on one shared H100.", "turning groups about their bonds, with no energies: 2 s on 4 vCPUs (Intel Xeon).", "relaxations with a learned potential, and not DFT, 2 runs (101 atoms): 41 to 79 s each on one shared H100.", "checks of the proposed structures with the learned potential PET-MAD and D3(BJ), 2 runs (101 atoms): 21 to 204 s each on 8 vCPUs (AMD EPYC, Intel Xeon).", "r²SCAN+rVV10 relaxation in our DFT code, with the learned potential PET-MAD choosing the steps (96 atoms): 657 s on 16 vCPUs (AMD EPYC).", "r²SCAN+rVV10 single point in our DFT code, with a search for lower electronic states (96 atoms): 8,060 s on 16 vCPUs (AMD EPYC).", "r²SCAN+rVV10 relaxation of a molecule in our DFT code, with the learned potential PET-MAD choosing the steps (5 atoms): 16 s on 8 vCPUs (AMD EPYC).", "r²SCAN+rVV10 single point of a molecule in our DFT code, with a search for lower electronic states (5 atoms): 19 s on 8 vCPUs (AMD EPYC).", "r²SCAN+rVV10 search for saddles and their ends in our DFT code, with the learned potential PET-MAD choosing the steps (101 atoms): 54,057 s on 32 vCPUs (AMD EPYC).", "r²SCAN+rVV10 relaxation in our DFT code, with the learned potential PET-MAD choosing the steps, 5 runs (101 atoms): 2,417 to 10,520 s each on 32 vCPUs (AMD EPYC, Intel Xeon).", "r²SCAN+rVV10 single point in our DFT code, with a search for lower electronic states, 5 runs (101 atoms): 1,496 to 2,976 s each on 32 vCPUs (AMD EPYC).", "search for the lowest product with the learned potential PET-MAD and D3(BJ) (101 atoms): 170 s on 16 vCPUs (Intel Xeon).", "rev-vdW-DF2 single point of a molecule in our DFT code, with a search for lower electronic states (5 atoms): 16 s on 8 vCPUs (AMD EPYC).", "RPBE single point of a molecule in our DFT code, with a search for lower electronic states (5 atoms): 9 s on 8 vCPUs (AMD EPYC).", "rev-vdW-DF2 single point in our DFT code, with a search for lower electronic states, 3 runs (96 to 101 atoms): 299 to 357 s each on 32 vCPUs (AMD EPYC).", "RPBE single point in our DFT code, with a search for lower electronic states, 3 runs (96 to 101 atoms): 418 to 1,196 s each on 32 vCPUs (AMD EPYC, Intel Xeon).", "r²SCAN+rVV10 force constants by finite differences in our DFT code, 2 runs (101 atoms): 5,999 to 6,243 s each on 32 vCPUs (AMD EPYC).", "r²SCAN+rVV10 force constants by finite differences in our DFT code (5 atoms): 67 s on 8 vCPUs (AMD EPYC).", "r²SCAN+rVV10 force constants by finite differences in our DFT code (96 atoms): 1,899 s on 16 vCPUs (AMD EPYC)."]}